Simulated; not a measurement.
{"formula": "Ca3Pd2Bi3", "space_group": "Cmcm", "property": "plasma frequency and Fermi velocity", "method": {"name": "r²SCAN+rVV10", "program": "The DFT code and BoltzTraP2 26.3.1", "known_error": "In our tests on 28 metals, its plasma frequencies missed the measured ones by 13% in the median and were mostly too high, most of all in the magnets Fe and FeSn, at 1.7 and 2.6 times the measured."}, "notes": ["BoltzTraP2 interpolated the bands from 238 irreducible k-points. The sums over the Fermi surface are at 300 K, without spin–orbit coupling. The plasma frequency is Drude's, unscreened. All electrons are taken to have one mean free path λ, which isn't calculated. Correlations that make electrons heavier are left out."], "structure": {"cell": {"a": 4.654, "b": 11.337, "c": 15.738}, "sites": [["Ca", "4c", 0, 0.1436, 0.25], ["Ca", "8f", 0, 0.417, 0.1105], ["Pd", "8f", 0, 0.2972, 0.6078], ["Bi", "4c", 0, 0.8502, 0.25], ["Bi", "8f", 0, 0.1284, 0.0346]], "relaxed_in": "r²SCAN+rVV10", "starting_structure": "a calculated one from the Alexandria database"}, "values": {"plasma_frequency_eV": 2.55, "rms_fermi_velocity_1e5_m_per_s": 4.53, "resistivity_times_mean_free_path_1e-16_ohm_m2": 36.7, "lowest_plasma_frequency_eV": 1.95, "highest_plasma_frequency_eV": 3.1, "resistivity_times_mean_free_path_along_best_axis_1e-16_ohm_m2": 26.5, "resistivity_times_mean_free_path_along_worst_axis_1e-16_ohm_m2": 57.5}, "ground_state": {"method": "r²SCAN+rVV10", "program": "dft", "energy_above_hull_meV_per_atom": 24, "magnetic_order": "none"}, "notes_on_the_results": {"notes": ["The plasma frequency is 3.10 eV along a, 2.45 along b and 1.95 along c, with a root mean square of 2.55. On their own k-mesh, these sums have 0.31 states per eV and atom at the Fermi level.", "The resistivity times λ is 26.5 × 10⁻¹⁶ Ω m² along a, 37.6 along b and 57.5 along c, with a harmonic mean of 36.7."]}, "run_times": {"this_property": ["r²SCAN+rVV10 single point with band energies, 5 runs (16 atoms, 120 k-points): from 18 s (bands at 42 k-points) to 54 s (bands at 320 k-points) on 16 vCPUs (AMD EPYC), summing to 3.2 min.", "BoltzTraP2, band interpolation and Boltzmann transport, 3 runs (16 atoms): from 2 s (8 bands, 42 irreducible k-points) to 4 s (9 bands, 238 irreducible k-points) on 4 vCPUs (Intel Xeon), summing to 8 s.", "Together these used 52 vCPU-minutes."]}}